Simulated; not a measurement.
{"formula": "LiGaBr4", "space_group": "P2_1/c", "property": "effective masses", "method": {"name": "r²SCAN+rVV10 without spin–orbit coupling or phonons, as the bare bands' conductivity masses, averaged over each edge's carriers at 300 K", "program": "The DFT code and BoltzTraP2 26.3.1", "known_error": "We have no test on bands as narrow as its holes', whose masses depend strongly on the functional, and whose real carriers often hop as small polarons, while in our tests the electrons' masses of 12 semiconductors were 8% off HSE06's."}, "notes": ["A carrier's mass is the harmonic mean over directions.", "The distance to the next band is the least at one k-point, among the states within 0.1 eV of the edge.", "The remaining notes are on the crystal's structure and ground state.", "The gap of a halide in r²SCAN+rVV10 is typically 25 to 35% too narrow, by our tests."], "values": {"electron_mass_mₑ": 0.61, "electron_masses_by_direction_mₑ": {"at 8° from the normal to the bc plane": 0.43, "at 8° from c": 0.78, "along b": 0.79}, "electron_density_of_states_mass_mₑ": 0.6, "effective_density_of_conduction_states_at_300_K_per_cm3": 1.2e+19, "conduction_bottom_at": "Γ", "distance_to_the_next_conduction_band_eV": 0.21, "hole_mass_mₑ": 4.5, "hole_masses_by_direction_mₑ": {"along b": 2.4, "at 12° from the normal to the bc plane": 6.1, "at 12° from c": 10}, "hole_density_of_states_mass_mₑ": 7.4, "effective_density_of_valence_states_at_300_K_per_cm3": 5.1e+20, "valence_top_at": "Γ", "distance_to_the_next_valence_band_eV": 0.0}, "structure": {"cell": {"a": 7.38, "b": 6.736, "c": 13.48, "beta": 92.85}, "sites": [["Li", "4e", 0.1482, 0.0088, 0.3733], ["Ga", "4e", 0.2984, 0.1772, 0.5998], ["Br", "4e", 0.0632, 0.1745, 0.187], ["Br", "4e", 0.1892, 0.6474, 0.067], ["Br", "4e", 0.3122, 0.1726, 0.945], ["Br", "4e", 0.4315, 0.6867, 0.8052]], "relaxed_in": "r²SCAN+rVV10", "starting_structure": "a calculated one from the Materials Project"}, "ground_state": {"method": "r²SCAN+rVV10", "program": "dft", "energy_above_hull_meV_per_atom": 0, "magnetic_order": "none"}, "run_times": {"this_property": ["r²SCAN+rVV10 single point with band energies, 6 runs (24 atoms, 18 k-points): from 8 s (bands at 12 k-points) to 46 s (bands at 320 k-points) on 16 vCPUs (AMD EPYC), summing to 2.9 min.", "r²SCAN+rVV10 single point with band energies (24 atoms, 18 k-points, bands at 1 k-point): 17 s on 4 vCPUs (AMD EPYC).", "BoltzTraP2, band interpolation and Boltzmann transport (24 atoms, 16 bands, 397 irreducible k-points): 19 s on 4 vCPUs (AMD EPYC).", "Together these used 48 vCPU-minutes."]}}